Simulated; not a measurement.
{"formula": "BiNiSbO6", "space_group": "P4_2nm", "property": "magnetic ground state among collinear orders", "method": {"name": "r²SCAN+U (U = 2.4 eV on Ni)", "program": "dft", "known_error": "On oxides and halides with a U in our tests, it told rightly whether a magnet has a net moment or is an antiferromagnet in 158 of 184, missed measured ordered moments by 0.3 μB on average, and gave an order to 10 of 11 that really have none. Its competing phases and elements may have used one too. Put on one zero, their energies agreed within 0.13 meV per atom in nine of ten, but about one magnetic run in fifty ended in another state."}, "notes": ["The moments are spins alone, and a site's is that within a sphere whose radius is about 0.4 of its atom's shortest bond.", "A label such as O3 counts that element's sites, in the structure's order.", "The values with spin–orbit coupling rest on a further run, with no atom moved and the spins started along c. All the others leave it out.", "In our tests on oxides of divalent Mn or Ni, the gap in r²SCAN with a U was mostly too narrow, by up to 1.8 eV."], "caution": "Some of these results are doubtful; see the notes after them.", "structure": {"cell": {"a": 4.747, "c": 9.491}, "sites": [["Bi", "2a", 0, 0, 0], ["Ni", "2a", 0, 0, 0.3317], ["Sb", "2a", 0, 0, 0.6653], ["O", "4c", 0.1871, 0.1871, 0.5035], ["O", "4c", 0.1943, 0.1943, 0.8246], ["O", "4c", 0.2021, 0.2021, 0.1684]], "relaxed_in": "r²SCAN+U (U = 2.4 eV on Ni)", "starting_structure": "a calculated one from the Alexandria database"}, "values": {"magnetic_order": "antiferromagnetic", "kind_of_order_is_decided_in_this_method": true, "net_moment_μB_per_formula_unit": 0.0, "site_moments_μB": {"Ni": [1.71, -1.71], "O3": [0.03, -0.03]}, "with_spin_orbit": {"sizes_of_spin_moments_μB": {"Ni": 1.71}}, "without_it_on_the_same_k_points": {"sizes_of_spin_moments_μB": {"Ni": 1.71}}, "list_of_orders": [{"order": "the ground state's order (spins opposed in half of the Ni–Ni pairs at 4.75 Å and half at 5.81 Å)", "energy_meV_per_magnetic_atom": -7.4}, {"order": "parallel spins", "energy_meV_per_magnetic_atom": 0}, {"order": "spins opposed in all of the Ni–Ni pairs at 4.75 Å and half at 5.81 Å", "energy_meV_per_magnetic_atom": 0.8}, {"order": "spins opposed in none of the Ni–Ni pairs at 4.75 Å and half at 5.81 Å", "energy_meV_per_magnetic_atom": 1.0}]}, "ground_state": {"method": "r²SCAN+U", "program": "dft", "energy_above_hull_meV_per_atom": 17}, "notes_on_the_results": {"notes": ["By their coarse meshes of k-points, the list's energies can be several meV off.", "Spins are opposed in half of the Ni–Ni pairs at 4.75 Å and in half at 5.81 Å. The spins form (100) layers 2.4 Å apart, two up and two down.", "This is the lowest state found from eight collinear starts. The list's distances and energies, per Ni, are from rougher runs with fewer k-points, on the structure relaxed from parallel spins. With the full k-points, and relaxed only where that promised a gain, this state lies 7.3 meV per Ni below parallel spins. Relaxing this order promised next to no gain, so its structure is the one to which the parallel start relaxed. The list leaves out further states, from +2.3 up.", "The ground state's band edges weren't searched for again with spin–orbit coupling, so its gap with that may be too wide."]}}